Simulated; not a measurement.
{"formula": "KScHBP2O9", "space_group": "P-1", "property": "Bader charges", "method": {"name": "r²SCAN, with Bader's analysis of the density", "program": "our DFT code", "known_error": "In our tests on over 100 crystals, our DFT code's and VASP's mean charges of an element differed by 0.01 e in the median, and by about 0.3 e at most, in perchlorates, where our DFT code's match a calculation with all the electrons."}, "notes": ["Sites are numbered by element in the order of the structure's list, and are given only where an element's atoms differ by 0.05 e or more.", "A Bader charge is not an oxidation state: in a salt it's usually smaller, and in an alloy it also counts how the atoms share the space.", "Our own script averages the atoms' charges, and gives any maximum of the density on a bond between two like atoms of a non-metal or metalloid to those atoms.", "The remaining notes are on the crystal's structure and ground state.", "The gap in r²SCAN is typically 20 to 30% too narrow, by our tests."], "values": {"mean_charges_e": {"K": 0.89, "Sc": 2.22, "H": 0.62, "B": 2.46, "P": 3.9, "O": -1.55}, "charges_of_unlike_sites_e": {"O1": -1.54, "O2": -1.55, "O3": -1.4, "O4": -1.54, "O5": -1.62, "O6": -1.62, "O7": -1.55, "O8": -1.61, "O9": -1.55}, "mean_basin_volumes_Å3": {"K": 19.7, "Sc": 8.4, "H": 2.5, "B": 1.1, "P": 2.7, "O": 15.8}}, "structure": {"cell": {"a": 5.277, "b": 8.327, "c": 8.33, "alpha": 88.69, "beta": 79.77, "gamma": 86.8}, "sites": [["K", "2i", 0.2208, 0.3205, 0.119], ["Sc", "2i", 0.2201, 0.8027, 0.1983], ["H", "2i", 0.0911, 0.8741, 0.5222], ["B", "2i", 0.3909, 0.7289, 0.5613], ["P", "2i", 0.2868, 0.9427, 0.8068], ["P", "2i", 0.3073, 0.426, 0.7015], ["O", "2i", 0.0384, 0.998, 0.7445], ["O", "2i", 0.0614, 0.3646, 0.8], ["O", "2i", 0.2202, 0.8043, 0.4568], ["O", "2i", 0.2212, 0.8264, 0.952], ["O", "2i", 0.2432, 0.6059, 0.6647], ["O", "2i", 0.3732, 0.3387, 0.5353], ["O", "2i", 0.437, 0.0812, 0.8475], ["O", "2i", 0.4691, 0.8467, 0.6679], ["O", "2i", 0.4677, 0.5921, 0.2063]], "relaxed_in": "r²SCAN", "starting_structure": "a measured one from the Crystallography Open Database"}, "ground_state": {"method": "r²SCAN", "program": "our DFT code", "energy_above_hull_meV_per_atom": 0, "magnetic_order": "none"}, "run_times": {"this_property": ["Our DFT code, r²SCAN single point with Bader charges (30 atoms, 112 k-points): 25 s on 16 vCPUs (AMD EPYC)."]}}